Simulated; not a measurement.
{"formula": "K5NaCl6", "space_group": "C2/m", "property": "Bader charges", "method": {"name": "r²SCAN+rVV10, with Bader's analysis of the density", "program": "our DFT code", "known_error": "In our tests on over 100 crystals, our DFT code's and VASP's mean charges of an element differed by 0.01 e in the median, and by about 0.3 e at most, in perchlorates, where our DFT code's match a calculation with all the electrons."}, "notes": ["A Bader charge is not an oxidation state: in a salt it's usually smaller, and in an alloy it also counts how the atoms share the space.", "Our own script averages the atoms' charges, and gives any maximum of the density on a bond between two like atoms of a non-metal or metalloid to those atoms.", "The remaining notes are on the crystal's structure and ground state.", "The gap of a halide in r²SCAN+rVV10 is typically 25 to 35% too narrow, by our tests."], "structure": {"cell": {"a": 7.516, "b": 13.01, "c": 7.505, "beta": 109.55}, "sites": [["K", "2a", 0, 0, 0], ["K", "4g", 0, 0.3302, 0], ["K", "4h", 0, 0.166, 0.5], ["Na", "2d", 0, 0.5, 0.5], ["Cl", "4i", 0.2644, 0, 0.7402], ["Cl", "8j", 0.2383, 0.3415, 0.7399]], "relaxed_in": "r²SCAN+rVV10", "starting_structure": "a calculated one from the Alexandria database"}, "values": {"mean_charges_e": {"K": 0.84, "Na": 0.89, "Cl": -0.85}, "mean_basin_volumes_Å3": {"K": 20.9, "Na": 10.1, "Cl": 38.5}}, "ground_state": {"method": "r²SCAN+rVV10", "program": "our DFT code", "energy_above_hull_meV_per_atom": 14, "magnetic_order": "none"}, "run_times": {"this_property": ["Our DFT code, r²SCAN+rVV10 single point with Bader charges (12 atoms, 5×5×5 k-mesh): 11 s on 16 vCPUs (Intel Xeon)."]}}